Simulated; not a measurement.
{"material": "amorphous Ga₀.₈Zn₀.₂O₁.₄ on GaN", "family": "amorphous insulators on GaN and silicon carbide", "design": {"channel": "GaN", "host": "Ga", "guest": "Zn", "share": 0.2, "nitrogen": 0}, "what": "one periodic stack of amorphous Ga₀.₈Zn₀.₂O₁.₄ and GaN(0001), with two interfaces", "formula": "Ga164Zn11H18N120O86", "method": "Quenched from the melt with the learned potential PET-MAD, and partly relaxed in r²SCAN with the channel's inner planes held. The barriers use this stack's line-up, HSE06 edges for the channel, and dielectric-dependent PBE0 edges for the vibrating glass. The channel is two mirrored halves, whose backs are capped with hydrogen and face each other across a gap.", "check_against_measurements": {"summary": "Barriers for holes were compared with 18 photoemission values from three groups, mostly of simple oxides on GaN. A change of insulator within one group's values was 0.63 eV off, against 1.03 eV for predicting no change, but among the metal oxides alone it was hardly better than predicting no change. Barriers for electrons failed the same check (1.6 eV off, no better than no change), and oxynitrides, the interface's own dipole and the other properties are unchecked.", "properties": {"barrier for holes": {"bar": "missed, with an error in a change of 0.63 eV, where 0.5 was allowed and predicting no change gives 1.03", "least_change_taken_as_resolved": "0.65 eV"}}, "failed": {"barrier for electrons": "an error in a change of 1.63 eV, against a bar of 0.50 and 1.60 for predicting no change"}}, "known_limit": "Against 12 measured cases on GaN and SiC, ten of this method's conduction edges were within about 0.8 eV, as often high as low. MgO's was about 3 eV too low, and that of an oxide of Al and Ti 1.5 eV too high. So a change in the barrier for electrons between insulators was no better than predicting none.", "caveats": ["By our own rule, a cell is partly crystallised if its cations' strongest Bragg peak is over half a perfect crystal's. Glassy ones have 0.15 to 0.4 of it, and some lie between.", "The hybrid's gaps of these glasses can miss those of real films by about 2 eV either way. Silica's is 9.9 eV against a measured 8.9 (Afanas'ev and Stesmans, 2000), and MgO's barriers on GaN are 2.3 eV for holes and 0.1 for electrons, against a measured 1.2 and 2.8 (Supardan and colleagues, 2019)."], "against_photoemission": "This very pair wasn't compared. In the check's Ga₂O₃ on GaN, the insulator's conduction edge over the channel's valence edge is 0.38 eV below one group's measured value, and the barrier for holes is within 0.1 eV of one group's measured value. This design may miss by another amount.", "quench_ps": 14.4, "partly_crystallised": false, "strongest_bragg_peak_of_the_cations": 0.151, "barriers_ev": {"electrons": 0.513, "holes": 0.973}, "r2scan_gap_at_one_k_point_ev": 2.344, "largest_force_left_ev_angstrom": 0.04, "structure_from_learned_potential": {"lattice_angstrom": [[9.567, 5.524, 0.0], [-9.567, 5.524, 0.0], [0.0, 0.0, 46.43]], "sites_fractional": [["Ga", 0.0046, 0.4986, 0.6063], ["Ga", 0.1725, 0.8333, 0.6037], ["Ga", 0.9958, 0.9962, 0.6038], ["Ga", 0.1619, 0.3258, 0.6036], ["Ga", 0.332, 0.6599, 0.6051], ["Ga", 0.3302, 0.1623, 0.6035], ["Ga", 0.5, 0.4922, 0.6024], ["Ga", 0.6615, 0.8237, 0.6039], ["Ga", 0.5015, 0.9946, 0.606], ["Ga", 0.6667, 0.3308, 0.603], ["Ga", 0.8342, 0.6636, 0.6043], ["Ga", 0.8329, 0.1651, 0.6017], ["N", 0.1674, 0.6638, 0.5908], ["N", 0.3383, 0.9995, 0.5906], ["N", 0.1625, 0.1605, 0.5899], ["N", 0.3305, 0.4927, 0.5904], ["N", 0.4971, 0.8277, 0.591], ["N", 0.4991, 0.3259, 0.5895], ["N", 0.6675, 0.6609, 0.5896], ["N", 0.828, 0.9941, 0.5901], ["N", 0.6644, 0.1631, 0.5902], ["N", 0.837, 0.4978, 0.5916], ["N", 0.0025, 0.8318, 0.5912], ["N", 0.9997, 0.3335, 0.5899], ["Ga", 0.1668, 0.6659, 0.5488], ["Ga", 0.3347, 0.0001, 0.5486], ["Ga", 0.1662, 0.166, 0.5481], ["Ga", 0.3328, 0.4994, 0.5485], ["Ga", 0.4994, 0.8328, 0.5488], ["Ga", 0.4998, 0.3322, 0.5479], ["Ga", 0.667, 0.6661, 0.548], ["Ga", 0.8324, 0.9988, 0.5481], ["Ga", 0.6655, 0.1657, 0.5483], ["Ga", 0.8345, 0.4999, 0.5489], ["Ga", 0.0006, 0.8332, 0.5487], ["Ga", 0.0004, 0.3344, 0.5482], ["N", 0.0, 0.5, 0.5346], ["N", 0.1667, 0.8333, 0.5346], ["N", 0.0, 0.0, 0.5346], ["N", 0.1667, 0.3333, 0.5346], ["N", 0.3333, 0.6667, 0.5346], ["N", 0.3333, 0.1667, 0.5346], ["N", 0.5, 0.5, 0.5346], ["N", 0.6667, 0.8333, 0.5346], ["N", 0.5, 0.0, 0.5346], ["N", 0.6667, 0.3333, 0.5346], ["N", 0.8333, 0.6667, 0.5346], ["N", 0.8333, 0.1667, 0.5346], ["Ga", 0.0, 0.5, 0.4924], ["Ga", 0.1667, 0.8333, 0.4924], ["Ga", 0.0, 0.0, 0.4924], ["Ga", 0.1667, 0.3333, 0.4924], ["Ga", 0.3333, 0.6667, 0.4924], ["Ga", 0.3333, 0.1667, 0.4924], ["Ga", 0.5, 0.5, 0.4924], ["Ga", 0.6667, 0.8333, 0.4924], ["Ga", 0.5, 0.0, 0.4924], ["Ga", 0.6667, 0.3333, 0.4924], ["Ga", 0.8333, 0.6667, 0.4924], ["Ga", 0.8333, 0.1667, 0.4924], ["N", 0.1667, 0.6667, 0.4786], ["N", 0.3333, 1.0, 0.4786], ["N", 0.1667, 0.1667, 0.4786], ["N", 0.3333, 0.5, 0.4786], ["N", 0.5, 0.8333, 0.4786], ["N", 0.5, 0.3333, 0.4786], ["N", 0.6667, 0.6667, 0.4786], ["N", 0.8333, 1.0, 0.4786], ["N", 0.6667, 0.1667, 0.4786], ["N", 0.8333, 0.5, 0.4786], ["N", 0.0, 0.8333, 0.4786], ["N", 1.0, 0.3333, 0.4786], ["Ga", 0.1667, 0.6667, 0.4365], ["Ga", 0.3333, 1.0, 0.4365], ["Ga", 0.1667, 0.1667, 0.4365], ["Ga", 0.3333, 0.5, 0.4365], ["Ga", 0.5, 0.8333, 0.4365], ["Ga", 0.5, 0.3333, 0.4365], ["Ga", 0.6667, 0.6667, 0.4365], ["Ga", 0.8333, 1.0, 0.4365], ["Ga", 0.6667, 0.1667, 0.4365], ["Ga", 0.8333, 0.5, 0.4365], ["Ga", 0.0, 0.8333, 0.4365], ["Ga", 1.0, 0.3333, 0.4365], ["N", 0.0, 0.5, 0.4227], ["N", 0.1667, 0.8333, 0.4227], ["N", 0.0, 0.0, 0.4227], ["N", 0.1667, 0.3333, 0.4227], ["N", 0.3333, 0.6667, 0.4227], ["N", 0.3333, 0.1667, 0.4227], ["N", 0.5, 0.5, 0.4227], ["N", 0.6667, 0.8333, 0.4227], ["N", 0.5, 0.0, 0.4227], ["N", 0.6667, 0.3333, 0.4227], ["N", 0.8333, 0.6667, 0.4227], ["N", 0.8333, 0.1667, 0.4227], ["Ga", 0.0, 0.5, 0.3805], ["Ga", 0.1667, 0.8333, 0.3805], ["Ga", 0.0, 0.0, 0.3805], ["Ga", 0.1667, 0.3333, 0.3805], ["Ga", 0.3333, 0.6667, 0.3805], ["Ga", 0.3333, 0.1667, 0.3805], ["Ga", 0.5, 0.5, 0.3805], ["Ga", 0.6667, 0.8333, 0.3805], ["Ga", 0.5, 0.0, 0.3805], ["Ga", 0.6667, 0.3333, 0.3805], ["Ga", 0.8333, 0.6667, 0.3805], ["Ga", 0.8333, 0.1667, 0.3805], ["N", 0.1667, 0.6667, 0.3668], ["N", 0.3333, 1.0, 0.3668], ["N", 0.1667, 0.1667, 0.3668], ["N", 0.3333, 0.5, 0.3668], ["N", 0.5, 0.8333, 0.3668], ["N", 0.5, 0.3333, 0.3668], ["N", 0.6667, 0.6667, 0.3668], ["N", 0.8333, 1.0, 0.3668], ["N", 0.6667, 0.1667, 0.3668], ["N", 0.8333, 0.5, 0.3668], ["N", 0.0, 0.8333, 0.3668], ["N", 1.0, 0.3333, 0.3668], ["H", 0.3333, 1.0, 0.3448], ["H", 0.1667, 0.1667, 0.3448], ["H", 0.3333, 0.5, 0.3448], ["H", 0.5, 0.8333, 0.3448], ["H", 0.6667, 0.6667, 0.3448], ["H", 0.6667, 0.1667, 0.3448], ["H", 0.8333, 0.5, 0.3448], ["H", 0.0, 0.8333, 0.3448], ["H", 1.0, 0.3333, 0.3448], ["Ga", 0.0003, 0.5097, 0.002], ["Ga", 0.1681, 0.8334, 0.9997], ["Ga", 0.0064, 0.0039, 0.0001], ["Ga", 0.1674, 0.3356, 0.0009], ["Ga", 0.3413, 0.6702, 0.9993], ["Ga", 0.3316, 0.1676, 0.0021], ["Ga", 0.5014, 0.4991, 0.9998], ["Ga", 0.6702, 0.8368, 0.0017], ["Ga", 0.5019, 0.002, 1.0], ["Ga", 0.663, 0.329, 0.9983], ["Ga", 0.8363, 0.6707, 0.9994], ["Ga", 0.8312, 0.1695, 0.0019], ["N", 0.1735, 0.6699, 0.0136], ["N", 0.3344, 0.0008, 0.0136], ["N", 0.1663, 0.1703, 0.0148], ["N", 0.3356, 0.5011, 0.0135], ["N", 0.5034, 0.8369, 0.0145], ["N", 0.5012, 0.3337, 0.0138], ["N", 0.6672, 0.6669, 0.0134], ["N", 0.8389, 0.0053, 0.0138], ["N", 0.6651, 0.1684, 0.0147], ["N", 0.8272, 0.4992, 0.0131], ["N", 0.0025, 0.8355, 0.0145], ["N", 0.0007, 0.3391, 0.014], ["Ga", 0.1684, 0.6677, 0.0558], ["Ga", 0.3335, 0.9995, 0.0558], ["Ga", 0.1661, 0.1669, 0.0564], ["Ga", 0.3339, 0.5005, 0.0557], ["Ga", 0.5003, 0.8339, 0.0561], ["Ga", 0.5009, 0.3337, 0.0558], ["Ga", 0.6669, 0.6663, 0.0557], ["Ga", 0.8346, 0.0008, 0.056], ["Ga", 0.666, 0.1671, 0.0562], ["Ga", 0.8315, 0.4995, 0.0556], ["Ga", 0.0004, 0.8336, 0.0559], ["Ga", 0.0003, 0.3342, 0.056], ["N", 0.0, 0.5, 0.0697], ["N", 0.1667, 0.8333, 0.0697], ["N", 0.0, 0.0, 0.0697], ["N", 0.1667, 0.3333, 0.0697], ["N", 0.3333, 0.6667, 0.0697], ["N", 0.3333, 0.1667, 0.0697], ["N", 0.5, 0.5, 0.0697], ["N", 0.6667, 0.8333, 0.0697], ["N", 0.5, 0.0, 0.0697], ["N", 0.6667, 0.3333, 0.0697], ["N", 0.8333, 0.6667, 0.0697], ["N", 0.8333, 0.1667, 0.0697], ["Ga", 0.0, 0.5, 0.1119], ["Ga", 0.1667, 0.8333, 0.1119], ["Ga", 0.0, 0.0, 0.1119], ["Ga", 0.1667, 0.3333, 0.1119], ["Ga", 0.3333, 0.6667, 0.1119], ["Ga", 0.3333, 0.1667, 0.1119], ["Ga", 0.5, 0.5, 0.1119], ["Ga", 0.6667, 0.8333, 0.1119], ["Ga", 0.5, 0.0, 0.1119], ["Ga", 0.6667, 0.3333, 0.1119], ["Ga", 0.8333, 0.6667, 0.1119], ["Ga", 0.8333, 0.1667, 0.1119], ["N", 0.1667, 0.6667, 0.1257], ["N", 0.3333, 1.0, 0.1257], ["N", 0.1667, 0.1667, 0.1257], ["N", 0.3333, 0.5, 0.1257], ["N", 0.5, 0.8333, 0.1257], ["N", 0.5, 0.3333, 0.1257], ["N", 0.6667, 0.6667, 0.1257], ["N", 0.8333, 1.0, 0.1257], ["N", 0.6667, 0.1667, 0.1257], ["N", 0.8333, 0.5, 0.1257], ["N", 0.0, 0.8333, 0.1257], ["N", 1.0, 0.3333, 0.1257], ["Ga", 0.1667, 0.6667, 0.1678], ["Ga", 0.3333, 1.0, 0.1678], ["Ga", 0.1667, 0.1667, 0.1678], ["Ga", 0.3333, 0.5, 0.1678], ["Ga", 0.5, 0.8333, 0.1678], ["Ga", 0.5, 0.3333, 0.1678], ["Ga", 0.6667, 0.6667, 0.1678], ["Ga", 0.8333, 1.0, 0.1678], ["Ga", 0.6667, 0.1667, 0.1678], ["Ga", 0.8333, 0.5, 0.1678], ["Ga", 0.0, 0.8333, 0.1678], ["Ga", 1.0, 0.3333, 0.1678], ["N", 0.0, 0.5, 0.1816], ["N", 0.1667, 0.8333, 0.1816], ["N", 0.0, 0.0, 0.1816], ["N", 0.1667, 0.3333, 0.1816], ["N", 0.3333, 0.6667, 0.1816], ["N", 0.3333, 0.1667, 0.1816], ["N", 0.5, 0.5, 0.1816], ["N", 0.6667, 0.8333, 0.1816], ["N", 0.5, 0.0, 0.1816], ["N", 0.6667, 0.3333, 0.1816], ["N", 0.8333, 0.6667, 0.1816], ["N", 0.8333, 0.1667, 0.1816], ["Ga", 0.0, 0.5, 0.2237], ["Ga", 0.1667, 0.8333, 0.2237], ["Ga", 0.0, 0.0, 0.2237], ["Ga", 0.1667, 0.3333, 0.2237], ["Ga", 0.3333, 0.6667, 0.2237], ["Ga", 0.3333, 0.1667, 0.2237], ["Ga", 0.5, 0.5, 0.2237], ["Ga", 0.6667, 0.8333, 0.2237], ["Ga", 0.5, 0.0, 0.2237], ["Ga", 0.6667, 0.3333, 0.2237], ["Ga", 0.8333, 0.6667, 0.2237], ["Ga", 0.8333, 0.1667, 0.2237], ["N", 0.1667, 0.6667, 0.2375], ["N", 0.3333, 1.0, 0.2375], ["N", 0.1667, 0.1667, 0.2375], ["N", 0.3333, 0.5, 0.2375], ["N", 0.5, 0.8333, 0.2375], ["N", 0.5, 0.3333, 0.2375], ["N", 0.6667, 0.6667, 0.2375], ["N", 0.8333, 1.0, 0.2375], ["N", 0.6667, 0.1667, 0.2375], ["N", 0.8333, 0.5, 0.2375], ["N", 0.0, 0.8333, 0.2375], ["N", 1.0, 0.3333, 0.2375], ["H", 0.3333, 1.0, 0.2595], ["H", 0.1667, 0.1667, 0.2595], ["H", 0.3333, 0.5, 0.2595], ["H", 0.5, 0.8333, 0.2595], ["H", 0.6667, 0.6667, 0.2595], ["H", 0.6667, 0.1667, 0.2595], ["H", 0.8333, 0.5, 0.2595], ["H", 0.0, 0.8333, 0.2595], ["H", 1.0, 0.3333, 0.2595], ["Ga", 0.9116, 0.7938, 0.8877], ["O", 0.6834, 0.4162, 0.8561], ["O", 0.1435, 0.3462, 0.9613], ["O", 0.8913, 0.3182, 0.7449], ["Zn", 0.4684, 0.5125, 0.8112], ["Ga", 0.1498, 0.686, 0.6671], ["O", 0.6516, 0.0187, 0.9153], ["O", 0.0559, 0.8476, 0.9141], ["Ga", 0.2362, 0.4856, 0.8432], ["O", 0.9888, 0.5471, 0.8554], ["Ga", 0.5027, 0.0636, 0.7107], ["O", 0.9671, 0.0574, 0.7321], ["Ga", 0.1685, 0.3117, 0.9227], ["O", 0.2917, 0.6578, 0.86], ["O", 0.2907, 0.1757, 0.7462], ["O", 0.6485, 0.6428, 0.7982], ["O", 0.0813, 0.3666, 0.8633], ["O", 0.035, 0.5145, 0.647], ["O", 0.6845, 0.2012, 0.6976], ["O", 0.8593, 0.6984, 0.9601], ["Ga", 0.7364, 0.9594, 0.8895], ["Ga", 0.9859, 0.3651, 0.9502], ["Ga", 0.2818, 0.3382, 0.7607], ["Ga", 0.2293, 0.0232, 0.8784], ["Zn", 0.9039, 0.3829, 0.7875], ["O", 0.4478, 0.4847, 0.7422], ["O", 0.1156, 0.2872, 0.6426], ["O", 0.2804, 0.8176, 0.7972], ["O", 0.6202, 0.2895, 0.9577], ["O", 0.6145, 0.4396, 0.6921], ["O", 0.4933, 0.4734, 0.9596], ["O", 0.5304, 0.0059, 0.9608], ["O", 0.1355, 0.9986, 0.805], ["O", 0.5596, 0.9042, 0.7895], ["O", 0.6692, 0.3258, 0.6439], ["Ga", 0.6041, 0.489, 0.729], ["O", 0.0046, 0.3083, 0.9149], ["O", 0.8589, 0.1105, 0.8668], ["Ga", 0.4459, 0.5837, 0.9368], ["O", 0.3988, 0.6902, 0.961], ["Ga", 0.7384, 0.0491, 0.8335], ["O", 0.3788, 0.3271, 0.7933], ["O", 0.401, 0.104, 0.6873], ["O", 0.0653, 0.8589, 0.7439], ["O", 0.6798, 0.857, 0.7474], ["O", 0.8949, 0.5238, 0.7064], ["Ga", 0.4652, 0.2949, 0.9424], ["O", 0.5419, 0.0018, 0.6455], ["O", 0.0882, 0.2355, 0.7704], ["Zn", 0.0799, 0.5315, 0.732], ["O", 0.1821, 0.5835, 0.6957], ["Ga", 0.8507, 0.8521, 0.9459], ["O", 0.3351, 0.4535, 0.9108], ["O", 0.5117, 0.6752, 0.6945], ["O", 0.8279, 0.2085, 0.9629], ["O", 0.7853, 0.4585, 0.802], ["O", 0.7796, 0.6211, 0.7442], ["Ga", 0.1579, 0.6994, 0.8723], ["O", 0.7853, 0.3281, 0.9072], ["O", 0.3296, 0.6382, 0.6445], ["Zn", 0.4896, 0.295, 0.6651], ["O", 1.0, 0.2654, 0.6921], ["Ga", 0.2558, 0.6484, 0.7832], ["O", 0.1055, 0.7941, 0.6907], ["O", 0.521, 0.3647, 0.9056], ["O", 0.6435, 0.7781, 0.6431], ["Zn", 0.7824, 0.5128, 0.6689], ["O", 0.8597, 0.9667, 0.8123], ["Ga", 0.5488, 0.8666, 0.9419], ["Ga", 0.6807, 0.1738, 0.9372], ["Ga", 0.8018, 0.9081, 0.7186], ["O", 0.2207, 0.874, 0.8605], ["Ga", 0.9702, 0.8846, 0.827], ["O", 0.2978, 0.4276, 0.6832], ["O", 0.4062, 0.4843, 0.8532], ["O", 0.5048, 0.9031, 0.7085], ["Ga", 0.9751, 0.4202, 0.8872], ["Zn", 0.2326, 0.2415, 0.6695], ["O", 0.8346, 0.1823, 0.6416], ["Ga", 0.815, 0.8164, 0.6606], ["Ga", 0.4526, 0.1876, 0.7638], ["O", 0.694, 0.8501, 0.962], ["O", 0.3609, 0.1936, 0.8549], ["O", 0.6429, 0.8697, 0.8562], ["O", 0.2178, 0.8455, 0.6428], ["Zn", 0.6897, 0.8288, 0.7892], ["O", 0.1634, 0.8285, 0.9604], ["O", 0.0418, 0.984, 0.8638], ["Zn", 0.5677, 0.2378, 0.8384], ["Ga", 0.3598, 0.5667, 0.7191], ["Ga", 0.709, 0.4369, 0.8956], ["O", 0.1924, 0.4168, 0.7359], ["O", 0.7802, 0.9721, 0.683], ["Ga", 0.4518, 0.967, 0.8077], ["Ga", 0.4462, 0.576, 0.6612], ["Ga", 0.1259, 0.036, 0.7296], ["O", 0.8409, 0.7831, 0.6988], ["O", 0.9584, 0.9846, 0.6434], ["Ga", 0.7671, 0.349, 0.7235], ["O", 0.8275, 0.8793, 0.9078], ["O", 0.3095, 0.1529, 0.6431], ["Ga", 0.001, 0.6728, 0.9348], ["Ga", 0.0482, 0.1724, 0.8647], ["O", 0.4356, 0.1318, 0.8022], ["O", 0.0203, 0.0004, 0.9597], ["Ga", 0.1836, 0.9882, 0.9414], ["O", 0.4907, 0.4618, 0.6413], ["Zn", 0.1278, 0.8399, 0.7827], ["O", 0.1851, 0.2093, 0.8932], ["O", 0.8606, 0.2085, 0.8089], ["Ga", 0.1288, 0.4271, 0.6703], ["O", 0.0859, 0.6008, 0.9074], ["O", 0.3177, 0.0788, 0.9134], ["O", 0.9899, 0.523, 0.9618], ["O", 0.8547, 0.725, 0.8514], ["O", 0.6145, 0.3339, 0.7461], ["Ga", 0.6805, 0.1736, 0.6583], ["Ga", 0.9349, 0.1229, 0.6643], ["O", 0.2927, 0.5325, 0.8053], ["Ga", 0.517, 0.8734, 0.7485], ["O", 0.9455, 0.734, 0.8021], ["Ga", 0.277, 0.1687, 0.8172], ["Ga", 0.01, 0.2471, 0.7334], ["O", 0.138, 0.2212, 0.8289], ["Ga", 0.8464, 0.5593, 0.8373], ["Zn", 0.5678, 0.8634, 0.673], ["O", 0.5305, 0.7372, 0.9125], ["O", 0.0697, 0.5642, 0.772], ["Zn", 0.4768, 0.7153, 0.8714], ["Ga", 0.3784, 0.3468, 0.88], ["Ga", 0.7834, 0.6081, 0.7833], ["Ga", 0.9488, 0.7175, 0.7175], ["O", 0.8411, 0.6728, 0.6443], ["O", 0.5806, 0.0698, 0.8369], ["O", 0.8364, 0.6127, 0.9068], ["O", 0.4759, 0.0417, 0.7498], ["O", 0.1394, 0.0648, 0.6899], ["O", 0.3091, 0.1689, 0.9627], ["Ga", 0.9917, 0.1543, 0.8021], ["O", 0.3602, 0.6928, 0.749], ["Ga", 0.2274, 0.9789, 0.6708]]}, "structure_after_r2scan": {"lattice_angstrom": [[9.567, 5.524, 0.0], [-9.567, 5.524, 0.0], [0.0, 0.0, 46.43]], "sites_fractional": [["Ga", 0.0041, 0.4994, 0.6061], ["Ga", 0.1724, 0.834, 0.6037], ["Ga", 0.9955, 0.9972, 0.6038], ["Ga", 0.1616, 0.3268, 0.6036], ["Ga", 0.3317, 0.6602, 0.605], ["Ga", 0.3296, 0.163, 0.6035], ["Ga", 0.4996, 0.4931, 0.6025], ["Ga", 0.661, 0.8245, 0.6038], ["Ga", 0.5014, 0.9954, 0.6059], ["Ga", 0.6661, 0.3315, 0.6031], ["Ga", 0.8337, 0.6645, 0.6043], ["Ga", 0.8324, 0.166, 0.6018], ["N", 0.1673, 0.6647, 0.5907], ["N", 0.3381, 0.0003, 0.5906], ["N", 0.1621, 0.1614, 0.5899], ["N", 0.3305, 0.4931, 0.5903], ["N", 0.4968, 0.8286, 0.5908], ["N", 0.4987, 0.3267, 0.5895], ["N", 0.6671, 0.6617, 0.5895], ["N", 0.8276, 0.9952, 0.5901], ["N", 0.6643, 0.1641, 0.5901], ["N", 0.8363, 0.4985, 0.5916], ["N", 0.0024, 0.8327, 0.5912], ["N", 0.9994, 0.3343, 0.5898], ["Ga", 0.1668, 0.6661, 0.5488], ["Ga", 0.3347, 0.0003, 0.5486], ["Ga", 0.1661, 0.1662, 0.5482], ["Ga", 0.3327, 0.4993, 0.5485], ["Ga", 0.4994, 0.8329, 0.5488], ["Ga", 0.4998, 0.3323, 0.548], ["Ga", 0.667, 0.6662, 0.5481], ["Ga", 0.8324, 0.999, 0.5482], ["Ga", 0.6655, 0.1659, 0.5483], ["Ga", 0.8345, 0.5001, 0.5489], ["Ga", 0.0006, 0.8334, 0.5488], ["Ga", 0.0004, 0.3345, 0.5482], ["N", 0.0, 0.5, 0.5346], ["N", 0.1667, 0.8333, 0.5346], ["N", 0.0, 0.0, 0.5346], ["N", 0.1667, 0.3333, 0.5346], ["N", 0.3333, 0.6667, 0.5346], ["N", 0.3333, 0.1667, 0.5346], ["N", 0.5, 0.5, 0.5346], ["N", 0.6667, 0.8333, 0.5346], ["N", 0.5, 0.0, 0.5346], ["N", 0.6667, 0.3333, 0.5346], ["N", 0.8333, 0.6667, 0.5346], ["N", 0.8333, 0.1667, 0.5346], ["Ga", 0.0, 0.5, 0.4924], ["Ga", 0.1667, 0.8333, 0.4924], ["Ga", 0.0, 0.0, 0.4924], ["Ga", 0.1667, 0.3333, 0.4924], ["Ga", 0.3333, 0.6667, 0.4924], ["Ga", 0.3333, 0.1667, 0.4924], ["Ga", 0.5, 0.5, 0.4924], ["Ga", 0.6667, 0.8333, 0.4924], ["Ga", 0.5, 0.0, 0.4924], ["Ga", 0.6667, 0.3333, 0.4924], ["Ga", 0.8333, 0.6667, 0.4924], ["Ga", 0.8333, 0.1667, 0.4924], ["N", 0.1667, 0.6667, 0.4786], ["N", 0.3333, 1.0, 0.4786], ["N", 0.1667, 0.1667, 0.4786], ["N", 0.3333, 0.5, 0.4786], ["N", 0.5, 0.8333, 0.4786], ["N", 0.5, 0.3333, 0.4786], ["N", 0.6667, 0.6667, 0.4786], ["N", 0.8333, 1.0, 0.4786], ["N", 0.6667, 0.1667, 0.4786], ["N", 0.8333, 0.5, 0.4786], ["N", 0.0, 0.8333, 0.4786], ["N", 1.0, 0.3333, 0.4786], ["Ga", 0.1667, 0.6667, 0.4365], ["Ga", 0.3333, 1.0, 0.4365], ["Ga", 0.1667, 0.1667, 0.4365], ["Ga", 0.3333, 0.5, 0.4365], ["Ga", 0.5, 0.8333, 0.4365], ["Ga", 0.5, 0.3333, 0.4365], ["Ga", 0.6667, 0.6667, 0.4365], ["Ga", 0.8333, 1.0, 0.4365], ["Ga", 0.6667, 0.1667, 0.4365], ["Ga", 0.8333, 0.5, 0.4365], ["Ga", 0.0, 0.8333, 0.4365], ["Ga", 1.0, 0.3333, 0.4365], ["N", 0.0, 0.5, 0.4227], ["N", 0.1667, 0.8333, 0.4227], ["N", 0.0, 0.0, 0.4227], ["N", 0.1667, 0.3333, 0.4227], ["N", 0.3333, 0.6667, 0.4227], ["N", 0.3333, 0.1667, 0.4227], ["N", 0.5, 0.5, 0.4227], ["N", 0.6667, 0.8333, 0.4227], ["N", 0.5, 0.0, 0.4227], ["N", 0.6667, 0.3333, 0.4227], ["N", 0.8333, 0.6667, 0.4227], ["N", 0.8333, 0.1667, 0.4227], ["Ga", 0.0, 0.5, 0.3805], ["Ga", 0.1667, 0.8333, 0.3805], ["Ga", 0.0, 0.0, 0.3805], ["Ga", 0.1667, 0.3333, 0.3805], ["Ga", 0.3333, 0.6667, 0.3805], ["Ga", 0.3333, 0.1667, 0.3805], ["Ga", 0.5, 0.5, 0.3805], ["Ga", 0.6667, 0.8333, 0.3805], ["Ga", 0.5, 0.0, 0.3805], ["Ga", 0.6667, 0.3333, 0.3805], ["Ga", 0.8333, 0.6667, 0.3805], ["Ga", 0.8333, 0.1667, 0.3805], ["N", 0.1667, 0.6667, 0.3668], ["N", 0.3333, 1.0, 0.3668], ["N", 0.1667, 0.1667, 0.3668], ["N", 0.3333, 0.5, 0.3668], ["N", 0.5, 0.8333, 0.3668], ["N", 0.5, 0.3333, 0.3668], ["N", 0.6667, 0.6667, 0.3668], ["N", 0.8333, 1.0, 0.3668], ["N", 0.6667, 0.1667, 0.3668], ["N", 0.8333, 0.5, 0.3668], ["N", 0.0, 0.8333, 0.3668], ["N", 1.0, 0.3333, 0.3668], ["H", 0.3333, 1.0, 0.3448], ["H", 0.1667, 0.1667, 0.3448], ["H", 0.3333, 0.5, 0.3448], ["H", 0.5, 0.8333, 0.3448], ["H", 0.6667, 0.6667, 0.3448], ["H", 0.6667, 0.1667, 0.3448], ["H", 0.8333, 0.5, 0.3448], ["H", 0.0, 0.8333, 0.3448], ["H", 1.0, 0.3333, 0.3448], ["Ga", 0.9994, 0.5103, 0.0021], ["Ga", 0.167, 0.8343, 0.9993], ["Ga", 0.0051, 0.0041, 0.9996], ["Ga", 0.1666, 0.3363, 0.0011], ["Ga", 0.3401, 0.6714, 0.9996], ["Ga", 0.3307, 0.1678, 0.0009], ["Ga", 0.5014, 0.5021, 0.0003], ["Ga", 0.6698, 0.8377, 0.0012], ["Ga", 0.5014, 0.003, 0.0002], ["Ga", 0.6635, 0.3307, 0.9989], ["Ga", 0.8352, 0.6712, 0.9997], ["Ga", 0.8303, 0.17, 0.002], ["N", 0.1724, 0.6708, 0.0137], ["N", 0.3337, 0.0019, 0.0134], ["N", 0.1662, 0.1705, 0.0143], ["N", 0.3348, 0.5021, 0.0137], ["N", 0.5036, 0.8381, 0.0145], ["N", 0.4999, 0.3346, 0.0136], ["N", 0.6673, 0.6688, 0.0137], ["N", 0.8384, 0.0059, 0.0137], ["N", 0.6646, 0.1693, 0.015], ["N", 0.8274, 0.5007, 0.0135], ["N", 0.0019, 0.8364, 0.0144], ["N", 0.0, 0.3398, 0.0141], ["Ga", 0.1683, 0.6679, 0.0558], ["Ga", 0.3333, 0.9998, 0.0556], ["Ga", 0.1662, 0.1668, 0.0561], ["Ga", 0.3337, 0.5006, 0.0558], ["Ga", 0.5005, 0.8342, 0.0561], ["Ga", 0.5004, 0.3335, 0.0557], ["Ga", 0.667, 0.6668, 0.0558], ["Ga", 0.8346, 0.0008, 0.0559], ["Ga", 0.6658, 0.1671, 0.0563], ["Ga", 0.8315, 0.4998, 0.0558], ["Ga", 0.0004, 0.8338, 0.0558], ["Ga", 0.0002, 0.3343, 0.0561], ["N", 0.0, 0.5, 0.0697], ["N", 0.1667, 0.8333, 0.0697], ["N", 0.0, 0.0, 0.0697], ["N", 0.1667, 0.3333, 0.0697], ["N", 0.3333, 0.6667, 0.0697], ["N", 0.3333, 0.1667, 0.0697], ["N", 0.5, 0.5, 0.0697], ["N", 0.6667, 0.8333, 0.0697], ["N", 0.5, 0.0, 0.0697], ["N", 0.6667, 0.3333, 0.0697], ["N", 0.8333, 0.6667, 0.0697], ["N", 0.8333, 0.1667, 0.0697], ["Ga", 0.0, 0.5, 0.1119], ["Ga", 0.1667, 0.8333, 0.1119], ["Ga", 0.0, 0.0, 0.1119], ["Ga", 0.1667, 0.3333, 0.1119], ["Ga", 0.3333, 0.6667, 0.1119], ["Ga", 0.3333, 0.1667, 0.1119], ["Ga", 0.5, 0.5, 0.1119], ["Ga", 0.6667, 0.8333, 0.1119], ["Ga", 0.5, 0.0, 0.1119], ["Ga", 0.6667, 0.3333, 0.1119], ["Ga", 0.8333, 0.6667, 0.1119], ["Ga", 0.8333, 0.1667, 0.1119], ["N", 0.1667, 0.6667, 0.1257], ["N", 0.3333, 1.0, 0.1257], ["N", 0.1667, 0.1667, 0.1257], ["N", 0.3333, 0.5, 0.1257], ["N", 0.5, 0.8333, 0.1257], ["N", 0.5, 0.3333, 0.1257], ["N", 0.6667, 0.6667, 0.1257], ["N", 0.8333, 1.0, 0.1257], ["N", 0.6667, 0.1667, 0.1257], ["N", 0.8333, 0.5, 0.1257], ["N", 0.0, 0.8333, 0.1257], ["N", 1.0, 0.3333, 0.1257], ["Ga", 0.1667, 0.6667, 0.1678], ["Ga", 0.3333, 1.0, 0.1678], ["Ga", 0.1667, 0.1667, 0.1678], ["Ga", 0.3333, 0.5, 0.1678], ["Ga", 0.5, 0.8333, 0.1678], ["Ga", 0.5, 0.3333, 0.1678], ["Ga", 0.6667, 0.6667, 0.1678], ["Ga", 0.8333, 1.0, 0.1678], ["Ga", 0.6667, 0.1667, 0.1678], ["Ga", 0.8333, 0.5, 0.1678], ["Ga", 0.0, 0.8333, 0.1678], ["Ga", 1.0, 0.3333, 0.1678], ["N", 0.0, 0.5, 0.1816], ["N", 0.1667, 0.8333, 0.1816], ["N", 0.0, 0.0, 0.1816], ["N", 0.1667, 0.3333, 0.1816], ["N", 0.3333, 0.6667, 0.1816], ["N", 0.3333, 0.1667, 0.1816], ["N", 0.5, 0.5, 0.1816], ["N", 0.6667, 0.8333, 0.1816], ["N", 0.5, 0.0, 0.1816], ["N", 0.6667, 0.3333, 0.1816], ["N", 0.8333, 0.6667, 0.1816], ["N", 0.8333, 0.1667, 0.1816], ["Ga", 0.0, 0.5, 0.2237], ["Ga", 0.1667, 0.8333, 0.2237], ["Ga", 0.0, 0.0, 0.2237], ["Ga", 0.1667, 0.3333, 0.2237], ["Ga", 0.3333, 0.6667, 0.2237], ["Ga", 0.3333, 0.1667, 0.2237], ["Ga", 0.5, 0.5, 0.2237], ["Ga", 0.6667, 0.8333, 0.2237], ["Ga", 0.5, 0.0, 0.2237], ["Ga", 0.6667, 0.3333, 0.2237], ["Ga", 0.8333, 0.6667, 0.2237], ["Ga", 0.8333, 0.1667, 0.2237], ["N", 0.1667, 0.6667, 0.2375], ["N", 0.3333, 1.0, 0.2375], ["N", 0.1667, 0.1667, 0.2375], ["N", 0.3333, 0.5, 0.2375], ["N", 0.5, 0.8333, 0.2375], ["N", 0.5, 0.3333, 0.2375], ["N", 0.6667, 0.6667, 0.2375], ["N", 0.8333, 1.0, 0.2375], ["N", 0.6667, 0.1667, 0.2375], ["N", 0.8333, 0.5, 0.2375], ["N", 0.0, 0.8333, 0.2375], ["N", 1.0, 0.3333, 0.2375], ["H", 0.3333, 1.0, 0.2595], ["H", 0.1667, 0.1667, 0.2595], ["H", 0.3333, 0.5, 0.2595], ["H", 0.5, 0.8333, 0.2595], ["H", 0.6667, 0.6667, 0.2595], ["H", 0.6667, 0.1667, 0.2595], ["H", 0.8333, 0.5, 0.2595], ["H", 0.0, 0.8333, 0.2595], ["H", 1.0, 0.3333, 0.2595], ["Ga", 0.8958, 0.7826, 0.887], ["O", 0.667, 0.4055, 0.8561], ["O", 0.1415, 0.3466, 0.9616], ["O", 0.8865, 0.3189, 0.7447], ["Zn", 0.4643, 0.5133, 0.8117], ["Ga", 0.1423, 0.687, 0.6673], ["O", 0.6508, 0.02, 0.9156], ["O", 0.0323, 0.8375, 0.9155], ["Ga", 0.232, 0.4806, 0.8435], ["O", 0.9712, 0.5317, 0.8558], ["Ga", 0.4997, 0.0663, 0.7108], ["O", 0.9642, 0.0604, 0.7316], ["Ga", 0.1624, 0.3056, 0.9231], ["O", 0.2794, 0.6516, 0.8607], ["O", 0.2873, 0.1794, 0.7456], ["O", 0.6422, 0.6431, 0.798], ["O", 0.0772, 0.3647, 0.8642], ["O", 0.0336, 0.5165, 0.6466], ["O", 0.6809, 0.2039, 0.6977], ["O", 0.8527, 0.6938, 0.9603], ["Ga", 0.7331, 0.9614, 0.8892], ["Ga", 0.9836, 0.3642, 0.9505], ["Ga", 0.2777, 0.3409, 0.7604], ["Ga", 0.212, 0.0115, 0.8762], ["Zn", 0.8998, 0.3842, 0.7872], ["O", 0.4446, 0.4863, 0.7419], ["O", 0.115, 0.2898, 0.6425], ["O", 0.2768, 0.8196, 0.7962], ["O", 0.6224, 0.295, 0.9586], ["O", 0.6107, 0.4411, 0.6922], ["O", 0.4948, 0.4824, 0.96], ["O", 0.5299, 0.0079, 0.9611], ["O", 0.1308, 0.0022, 0.8048], ["O", 0.5577, 0.9072, 0.7886], ["O", 0.6673, 0.3268, 0.644], ["Ga", 0.6016, 0.4922, 0.7289], ["O", 0.9988, 0.3037, 0.9155], ["O", 0.8528, 0.1127, 0.8666], ["Ga", 0.4368, 0.5849, 0.9366], ["O", 0.3948, 0.6918, 0.9614], ["Ga", 0.7326, 0.0499, 0.833], ["O", 0.3737, 0.3289, 0.793], ["O", 0.3967, 0.1044, 0.6874], ["O", 0.0654, 0.8632, 0.7431], ["O", 0.6766, 0.8575, 0.7469], ["O", 0.8918, 0.5264, 0.7064], ["Ga", 0.4719, 0.3109, 0.9444], ["O", 0.5416, 0.0036, 0.6454], ["O", 0.0838, 0.2385, 0.7705], ["Zn", 0.0747, 0.5327, 0.7315], ["O", 0.1793, 0.5868, 0.6954], ["Ga", 0.8506, 0.8497, 0.9449], ["O", 0.3312, 0.4461, 0.9119], ["O", 0.5098, 0.678, 0.6945], ["O", 0.8251, 0.2087, 0.9633], ["O", 0.7826, 0.4628, 0.8017], ["O", 0.7768, 0.6239, 0.7439], ["Ga", 0.1393, 0.6864, 0.8718], ["O", 0.7758, 0.3203, 0.9071], ["O", 0.3295, 0.6365, 0.6441], ["Zn", 0.4873, 0.2956, 0.6652], ["O", 0.9993, 0.269, 0.692], ["Ga", 0.2518, 0.649, 0.783], ["O", 0.0984, 0.7958, 0.6901], ["O", 0.5103, 0.3507, 0.906], ["O", 0.6423, 0.7797, 0.6429], ["Zn", 0.7778, 0.5151, 0.6689], ["O", 0.8526, 0.9678, 0.8124], ["Ga", 0.5477, 0.8683, 0.9419], ["Ga", 0.6774, 0.1737, 0.9378], ["Ga", 0.7991, 0.9112, 0.7182], ["O", 0.185, 0.8541, 0.8585], ["Ga", 0.9638, 0.8831, 0.8263], ["O", 0.297, 0.4302, 0.6832], ["O", 0.3945, 0.4704, 0.853], ["O", 0.502, 0.9061, 0.7083], ["Ga", 0.9642, 0.4098, 0.8874], ["Zn", 0.2317, 0.2443, 0.6694], ["O", 0.8335, 0.1844, 0.6415], ["Ga", 0.8137, 0.8191, 0.6604], ["Ga", 0.4488, 0.1915, 0.7634], ["O", 0.6931, 0.8496, 0.9616], ["O", 0.3487, 0.1838, 0.8545], ["O", 0.6368, 0.8714, 0.8562], ["O", 0.2159, 0.8467, 0.6428], ["Zn", 0.6864, 0.8298, 0.7885], ["O", 0.1591, 0.8272, 0.9602], ["O", 0.0282, 0.9804, 0.8633], ["Zn", 0.5493, 0.2262, 0.8392], ["Ga", 0.358, 0.5692, 0.7191], ["Ga", 0.6974, 0.4265, 0.8954], ["O", 0.1892, 0.4192, 0.7356], ["O", 0.778, 0.9759, 0.6828], ["Ga", 0.4483, 0.9695, 0.8058], ["Ga", 0.4463, 0.5772, 0.6613], ["Ga", 0.1231, 0.0395, 0.7291], ["O", 0.8372, 0.7853, 0.6986], ["O", 0.9563, 0.9867, 0.6432], ["Ga", 0.7635, 0.352, 0.7235], ["O", 0.8137, 0.8706, 0.907], ["O", 0.3069, 0.1544, 0.6429], ["Ga", 0.9878, 0.665, 0.9348], ["Ga", 0.0417, 0.171, 0.8645], ["O", 0.4309, 0.1335, 0.8017], ["O", 0.018, 1.0, 0.9593], ["Ga", 0.1782, 0.9828, 0.9401], ["O", 0.4921, 0.4641, 0.6413], ["Zn", 0.1261, 0.8457, 0.7821], ["O", 0.1763, 0.2037, 0.8934], ["O", 0.8547, 0.2097, 0.8087], ["Ga", 0.1289, 0.4306, 0.6702], ["O", 0.0715, 0.5933, 0.9075], ["O", 0.3005, 0.0559, 0.9105], ["O", 0.9851, 0.521, 0.962], ["O", 0.8485, 0.7173, 0.8504], ["O", 0.612, 0.3375, 0.7462], ["Ga", 0.6796, 0.1751, 0.6585], ["Ga", 0.934, 0.1258, 0.6644], ["O", 0.2902, 0.5362, 0.8058], ["Ga", 0.5143, 0.8741, 0.748], ["O", 0.9413, 0.7454, 0.7994], ["Ga", 0.2708, 0.1718, 0.8167], ["Ga", 0.007, 0.2501, 0.7333], ["O", 0.1315, 0.2227, 0.8288], ["Ga", 0.8301, 0.5463, 0.838], ["Zn", 0.5644, 0.8645, 0.6729], ["O", 0.5171, 0.7375, 0.9123], ["O", 0.0661, 0.5633, 0.7718], ["Zn", 0.4656, 0.7323, 0.8715], ["Ga", 0.3691, 0.3372, 0.8805], ["Ga", 0.7793, 0.6119, 0.7831], ["Ga", 0.9446, 0.7203, 0.7175], ["O", 0.8397, 0.6748, 0.6442], ["O", 0.5717, 0.065, 0.8364], ["O", 0.8202, 0.603, 0.9065], ["O", 0.4721, 0.0449, 0.7498], ["O", 0.1355, 0.0673, 0.6894], ["O", 0.3122, 0.1697, 0.9612], ["Ga", 0.9855, 0.1548, 0.8018], ["O", 0.3577, 0.694, 0.7489], ["Ga", 0.2236, 0.9804, 0.6707]]}, "definitions": "The barrier for holes is the channel's valence edge less the insulator's, and that for electrons is the insulator's conduction edge less the channel's. By our own rule, the glass's valence edge passes over one filled level for every 20 anions, which in oxides usually puts it 0.2 to 0.7 eV under the highest, and with nitrogen can put it further. Its conduction edge passes over up to as many empty levels that are spread over fewer than ten atoms.", "run_times": ["r²SCAN and HSE06 on the channel's crystal (4 atoms): 11 s on 16 vCPUs (Intel Xeon).", "melt, quench and vibrations of the glass with PET-MAD, 6 runs (132 atoms): 1,485 to 2,927 s each on 4 vCPUs (AMD EPYC, Intel Xeon).", "r²SCAN relaxation of the glass in the DFT code, 6 runs (132 atoms): 307 to 552 s each on 16 vCPUs (Intel Xeon).", "levels of the glass in the DFT code, once with HSE06 and twice with dielectric-dependent PBE0, 6 runs (132 atoms): 483 to 1,425 s each on 16 vCPUs (AMD EPYC, Intel Xeon).", "melt and quench of the insulator on the channel with PET-MAD, 10 runs (309 atoms): 1,252 to 4,178 s each on 16 vCPUs (AMD EPYC, Intel Xeon).", "r²SCAN relaxation of the stack in the DFT code, 10 runs (399 atoms): 304 to 793 s each on 16 vCPUs (AMD EPYC, Intel Xeon)."]}